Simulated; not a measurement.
{"material": "amorphous B₅₃C₃₀Si₁₇ at 1.852 g/cm³", "family": "covalent amorphous films", "design": {"base": "B", "second": "Si", "second_percent": 17, "third": "C", "third_percent": 30, "fourth": null, "fourth_percent": 0, "packing": 71}, "nominal_atomic_percent": {"B": 53.0, "C": 30.0, "Si": 17.0}, "method": "One cell of this glass, which learned potentials quenched from the melt and DFT then relaxed. One cell's values scatter about the glass's. Springs hindered gas molecules from forming while it was hot, and where there is Si they also hinder any O from bonding to C or H. The density is an input. So fast a quench leaves far more dangling bonds than a real film has, and the composition may really crystallise or unmix. VASP then calculated the cells in r²SCAN+rVV10 at one k-point, without spin. A cell counts as relaxed if no force is over 0.15 eV/Å. A learned potential proposes how the ions follow a strain or a field, and directions in which it slides are pinned. That can leave one cell's modulus a fifth too high. The moduli are Voigt's averages, an upper bound. Neighbours are counted within 0.4 Å of the sum of their covalent radii but not across four-membered rings, and their means are over the atoms other than hydrogen. The mean bond length averages each kind of bond's median, and leaves out bonds to hydrogen. The formation energy is from the elements' crystals and molecules, whose runs had their own cutoff and k-meshes, with no correction. The electrons' responses are plain r²SCAN's. The spectrum is of independent electrons on a finer mesh, with the empty bands raised by HSE06's shift. The index is at 633 nm, from ε∞ in a finite field, with that spectrum's dispersion. A defect's absorption can pull a cell's index below √ε∞.", "check_against_measurements": {"summary": "Against measurements on deposited films, at their measured densities, this method's mean error, and its root-mean-square error in a change, were: Young's modulus 15% high and 31% (9 cases, and 4 with no value); index 31% high and 76% (10 cases, and 7 with no value); dielectric constant κ 4% low and 23% (13 cases, and 1 with no value). Over amorphous materials of all sorts, they were 1% high and 2% for 50 bond lengths, and 1% high and 13% for 53 coordination numbers. The index did no better than predicting no change. No formation energy or thermal conductivity was compared.", "properties": {"Young's modulus": {"bar": "missed, with an error in a change of 31%, against a bar of 22% and 143% for predicting no change", "least_change_taken_as_resolved": "37%"}, "dielectric constant κ": {"bar": "missed, with an error in a change of 23%, against a bar of 15% and 40% for predicting no change", "least_change_taken_as_resolved": "27%"}, "mean bond length": {"bar": "missed, with an error in a change of 2.7% among films, against a bar of 2% and 22% for predicting no change", "least_change_taken_as_resolved": "4%"}, "mean coordination number": {"bar": "missed, with an error in a change of 13% (15% among films), against a bar of 10% and 69% for predicting no change", "least_change_taken_as_resolved": "17%"}}, "failed": {"refractive index": "an error in a change of 76%, against a bar of 3.5% and 18% for predicting no change"}}, "atoms_in_the_cell": {"B": 54, "C": 30, "Si": 17}, "density_g_per_cm3": 1.852, "mean_coordination": 4.059, "mean_bond_length_angstrom": 1.807, "formation_energy_ev_per_atom": 0.384, "pressure_gpa": -8.732, "bulk_modulus_gpa": 78.657, "shear_modulus_gpa": 58.768, "failures": [], "structure_from_the_learned_potential": {"cubic_cell_side_angstrom": 10.842, "positions_angstrom": {"B": [[7.399, 10.544, 6.197], [9.873, 7.444, 8.251], [5.921, 1.25, 8.052], [9.27, 10.181, 9.225], [6.323, 7.873, 9.197], [10.392, 7.614, 9.996], [8.927, 8.451, 9.447], [3.991, 6.928, 8.107], [7.874, 8.034, 6.316], [6.299, 7.074, 6.253], [7.929, 6.157, 5.855], [6.614, 4.866, 4.182], [0.474, 8.689, 7.85], [7.027, 5.857, 7.415], [7.481, 4.453, 0.606], [2.342, 6.017, 8.349], [0.961, 8.816, 9.685], [5.255, 7.213, 4.914], [10.023, 10.03, 2.414], [7.152, 7.315, 4.66], [8.406, 5.724, 2.811], [9.48, 9.266, 7.785], [2.273, 3.095, 6.535], [0.062, 10.181, 8.786], [4.333, 1.302, 2.496], [6.645, 3.469, 9.067], [1.667, 1.557, 9.306], [7.566, 0.245, 8.742], [0.77, 7.231, 8.789], [10.25, 9.401, 10.351], [7.013, 7.521, 7.725], [9.514, 9.991, 5.152], [5.569, 0.888, 4.616], [10.558, 2.536, 1.623], [8.222, 8.233, 3.461], [1.185, 3.479, 0.878], [5.206, 9.784, 1.667], [1.12, 3.022, 9.914], [3.377, 5.894, 6.98], [0.795, 0.719, 8.132], [2.447, 4.437, 9.25], [2.939, 1.026, 4.931], [4.902, 3.04, 4.727], [8.991, 2.944, 2.182], [0.767, 0.987, 6.461], [1.659, 1.833, 0.334], [4.487, 6.937, 6.37], [1.669, 6.017, 9.97], [8.564, 6.739, 7.34], [2.718, 4.389, 7.439], [0.81, 4.552, 10.274], [0.679, 1.086, 1.568], [0.892, 0.015, 4.111], [6.501, 1.369, 1.621]], "C": [[5.153, 8.165, 1.46], [8.65, 9.471, 6.355], [2.208, 9.037, 10.788], [8.585, 4.479, 1.802], [2.36, 10.382, 4.64], [5.419, 2.387, 8.77], [3.847, 10.672, 1.988], [6.778, 0.224, 7.543], [9.045, 9.599, 3.622], [3.73, 4.209, 10.215], [7.417, 8.245, 10.279], [7.792, 5.712, 4.323], [2.037, 1.834, 5.891], [7.975, 1.725, 2.1], [4.814, 7.294, 9.384], [6.544, 10.579, 1.641], [9.623, 9.551, 0.987], [4.314, 1.614, 4.183], [2.899, 1.261, 10.245], [8.395, 7.201, 2.232], [7.599, 3.377, 10.32], [5.493, 4.078, 3.825], [6.211, 5.396, 0.652], [5.116, 2.252, 1.399], [6.827, 0.276, 4.837], [10.819, 0.044, 5.382], [6.214, 4.709, 8.186], [0.441, 0.09, 2.654], [2.466, 6.482, 0.529], [8.269, 0.361, 9.994]], "Si": [[4.832, 3.69, 7.223], [1.562, 7.924, 1.454], [8.433, 1.919, 0.18], [7.816, 9.846, 0.419], [5.219, 5.383, 9.825], [2.714, 10.705, 0.511], [4.538, 7.824, 3.219], [6.793, 7.198, 0.981], [2.915, 4.71, 1.049], [3.76, 7.758, 0.058], [9.915, 7.702, 1.147], [1.309, 9.783, 6.202], [9.997, 4.08, 0.427], [5.097, 4.129, 1.97], [7.683, 0.095, 3.178], [2.967, 9.458, 3.182], [4.339, 2.422, 10.362]]}}, "structure_relaxed_by_dft": {"cubic_cell_side_angstrom": 10.842, "positions_angstrom": {"B": [[7.441, 10.572, 6.144], [9.844, 7.456, 8.239], [6.056, 1.285, 8.104], [9.324, 10.243, 9.182], [6.316, 7.844, 9.162], [10.362, 7.615, 9.988], [8.926, 8.485, 9.402], [4.005, 6.793, 8.144], [7.867, 8.051, 6.255], [6.07, 7.341, 6.241], [8.248, 6.301, 5.692], [6.687, 4.806, 4.239], [0.499, 8.686, 7.837], [7.079, 5.856, 7.714], [7.406, 4.466, 0.666], [2.295, 5.916, 8.406], [0.972, 8.788, 9.68], [5.272, 7.039, 4.848], [9.989, 10.051, 2.361], [7.132, 7.408, 4.674], [8.353, 5.76, 2.785], [9.463, 9.3, 7.745], [2.325, 3.017, 6.577], [0.139, 10.208, 8.743], [4.336, 1.256, 2.494], [6.701, 3.476, 9.149], [1.691, 1.689, 9.332], [7.678, 0.277, 8.689], [0.728, 7.225, 8.801], [10.244, 9.415, 10.331], [6.96, 7.509, 7.621], [9.477, 10.012, 5.112], [5.555, 0.865, 4.6], [10.703, 3.082, 1.836], [8.146, 8.274, 3.425], [1.264, 3.473, 1.036], [5.218, 9.789, 1.645], [1.105, 3.102, 10.03], [3.222, 5.957, 6.987], [0.772, 0.861, 8.155], [2.485, 4.241, 9.252], [2.924, 0.939, 4.916], [4.917, 2.969, 4.714], [9.065, 3.008, 2.119], [0.719, 1.03, 6.455], [1.584, 1.819, 0.301], [4.431, 6.81, 6.317], [1.581, 5.955, 10.04], [8.558, 6.693, 7.288], [2.773, 4.326, 7.445], [0.55, 4.561, 10.427], [0.905, 0.793, 1.452], [0.869, 0.018, 4.076], [6.525, 1.387, 1.621]], "C": [[5.173, 8.173, 1.432], [8.661, 9.469, 6.321], [2.217, 8.994, 10.775], [8.508, 4.522, 1.822], [2.307, 10.322, 4.571], [5.526, 2.366, 8.912], [3.869, 10.638, 1.973], [6.885, 0.304, 7.48], [9.018, 9.641, 3.579], [3.721, 4.17, 10.273], [7.407, 8.286, 10.212], [7.827, 5.731, 4.346], [2.057, 1.733, 5.935], [8.051, 1.717, 2.072], [4.805, 7.254, 9.381], [6.545, 10.594, 1.61], [9.609, 9.56, 0.957], [4.277, 1.566, 4.181], [2.9, 1.262, 10.263], [8.357, 7.226, 2.216], [7.734, 3.446, 10.334], [5.562, 4.028, 3.862], [6.178, 5.409, 0.682], [5.138, 2.24, 1.443], [6.827, 0.273, 4.801], [10.787, 0.054, 5.329], [6.236, 4.71, 8.316], [0.433, 0.106, 2.609], [2.454, 6.446, 0.567], [8.299, 0.39, 9.995]], "Si": [[4.867, 3.612, 7.33], [1.552, 7.904, 1.458], [8.431, 1.885, 0.223], [7.818, 9.864, 0.383], [5.166, 5.358, 9.896], [2.741, 10.661, 0.476], [4.601, 7.816, 3.2], [6.801, 7.219, 0.953], [2.928, 4.688, 1.109], [3.743, 7.727, 0.047], [9.909, 7.712, 1.15], [1.22, 9.727, 6.099], [9.51, 4.174, 0.146], [5.087, 4.138, 2.018], [7.702, 0.118, 3.131], [2.965, 9.382, 3.135], [4.36, 2.397, 10.437]]}}, "run_times": ["melt and quenches on learned NEPs in LAMMPS, and an anneal on PET-MAD-S 1.6, 6 runs (99 to 101 atoms): 3,631 to 4,874 s each on 4 vCPUs (AMD EPYC).", "r²SCAN+rVV10 relaxation in VASP, 3 runs (99 to 101 atoms): 902 to 1,583 s each on 16 vCPUs (AMD EPYC, Intel Xeon).", "a step, with no result: 66 s on 16 vCPUs (AMD EPYC).", "r²SCAN+rVV10 elastic constants in VASP, 2 runs (101 atoms): 968 to 1,016 s each on 16 vCPUs (AMD EPYC, Intel Xeon).", "HSE06 levels in VASP (101 atoms): 67 s on 16 vCPUs (Intel Xeon).", "r²SCAN optical spectrum in VASP (101 atoms): 373 s on 16 vCPUs (AMD EPYC).", "r²SCAN+rVV10 elastic constants in VASP, with no result: 361 s on 16 vCPUs (AMD EPYC)."]}